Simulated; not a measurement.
{"formula": "ScSeO4", "space_group": "Pc", "property": "electric field gradients and quadrupole couplings", "method": {"name": "r²SCAN", "program": "dft", "known_error": "In our tests on 74 crystals, 83 quadrupole couplings of various elements lay typically 10% from the measured ones, and within 25% four times in five, though small ones can be far off."}, "notes": ["The gradients are for atoms at rest. Vzz is the tensor's principal value of largest size. A coupling is the size of eQVzz/h, for the isotope's tabulated quadrupole moment Q (Stone, IAEA, INDC(NDS)-0833, 2021). A site's number counts its element's sites in the structure's order.", "The remaining notes are on the crystal's structure and ground state.", "The gap in r²SCAN is typically 20 to 30% too narrow, by our tests."], "caution": "Some of these results are doubtful; see the notes after them.", "values": {"sites": {"Sc1": {"Vzz_1e21_V_per_m2": 6.33, "asymmetry": 0.86, "Vzz_axis": "at 80° to its shortest bond (to O)", "isotope": "45Sc", "quadrupole_coupling_size_MHz": 33.7, "highest_NQR_line_MHz": 6.64}, "Sc2": {"Vzz_1e21_V_per_m2": 4.18, "asymmetry": 0.96, "Vzz_axis": "at 88° to its shortest bond (to O)", "isotope": "45Sc", "quadrupole_coupling_size_MHz": 22.3, "highest_NQR_line_MHz": 4.29}, "Se1": {"Vzz_1e21_V_per_m2": -33.8, "asymmetry": 0.16}, "Se2": {"Vzz_1e21_V_per_m2": 5.19, "asymmetry": 0.78}, "O1": {"Vzz_1e21_V_per_m2": 17.7, "asymmetry": 0.1, "isotope": "17O", "quadrupole_coupling_size_MHz": 11.0, "highest_NQR_line_MHz": 3.29}, "O2": {"Vzz_1e21_V_per_m2": 17.2, "asymmetry": 0.1, "isotope": "17O", "quadrupole_coupling_size_MHz": 10.7, "highest_NQR_line_MHz": 3.19}, "O3": {"Vzz_1e21_V_per_m2": 1.24, "asymmetry": 0.76, "isotope": "17O", "quadrupole_coupling_size_MHz": 0.77, "highest_NQR_line_MHz": 0.212}, "O4": {"Vzz_1e21_V_per_m2": 13.8, "asymmetry": 0.14, "isotope": "17O", "quadrupole_coupling_size_MHz": 8.54, "highest_NQR_line_MHz": 2.55}, "O5": {"Vzz_1e21_V_per_m2": 18.1, "asymmetry": 0.02, "isotope": "17O", "quadrupole_coupling_size_MHz": 11.2, "highest_NQR_line_MHz": 3.36}, "O6": {"Vzz_1e21_V_per_m2": 13.0, "asymmetry": 0.36, "isotope": "17O", "quadrupole_coupling_size_MHz": 8.07, "highest_NQR_line_MHz": 2.36}, "O7": {"Vzz_1e21_V_per_m2": 16.5, "asymmetry": 0.22, "isotope": "17O", "quadrupole_coupling_size_MHz": 10.2, "highest_NQR_line_MHz": 3.03}, "O8": {"Vzz_1e21_V_per_m2": 14.4, "asymmetry": 0.11, "isotope": "17O", "quadrupole_coupling_size_MHz": 8.93, "highest_NQR_line_MHz": 2.67}}}, "structure": {"cell": {"a": 5.208, "b": 9.926, "c": 7.445, "beta": 118.58}, "sites": [["Sc", "2a", 0, 0.1622, 0], ["Sc", "2a", 0.3485, 0.3279, 0.7593], ["Se", "2a", 0.4859, 0.0722, 0.5124], ["Se", "2a", 0.8479, 0.4141, 0.2664], ["O", "2a", -0.0009, 0.307, 0.4549], ["O", "2a", 0.0689, 0.4608, 0.8045], ["O", "2a", 0.246, 0.1877, 0.8805], ["O", "2a", 0.3445, 0.1587, 0.2919], ["O", "2a", 0.532, 0.4692, 0.229], ["O", "2a", 0.6233, 0.2039, 0.6926], ["O", "2a", 0.789, 0.333, 0.0521], ["O", "2a", 0.7976, 0.0096, 0.5273]], "relaxed_in": "r²SCAN", "starting_structure": "a calculated one from the Alexandria database"}, "ground_state": {"method": "r²SCAN", "program": "dft", "energy_above_hull_meV_per_atom": 109, "magnetic_order": "none"}, "notes_on_the_results": {"notes": ["Where the asymmetry is near 1, Vzz's sign and axis say little."]}, "run_times": {"this_property": ["r²SCAN single point with electric field gradients (24 atoms, 120 k-points): 18 s on 16 vCPUs (AMD EPYC)."]}}